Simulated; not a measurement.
{"step": "CH3C(C)CHC(CH3)CH2O* → CH3C(C)CHC(CH3)CHO* + H*", "face": "Ru(0001)", "about": "Part of a network of reactions for the thermal atomic layer deposition of Ru on itself. The slab was cut from the crystal at rev-vdW-DF2's lattice (a = 2.711, c = 4.276 Å), and is 6.4 Å thick, with its lowest 50% of atoms held. In rev-vdW-DF2's tests of this slab with Cl, CO and an adatom, a finer k-mesh than the energies' moved an energy of adsorption by up to 0.01 eV (0.5%), a wider cell (where the site was the same) by 0.01 eV (0.6%), and more held layers by 0.07 eV (3.3%), where the percentages are of those energies' mean size.", "method": "Plane-wave PAW DFT in our DFT code. rev-vdW-DF2 made the structures and vibrations, from starts that learned potentials proposed, and r²SCAN+rVV10, optB88-vdW and RPBE are single points on those structures. optB88-vdW is close kin to rev-vdW-DF2, so their agreement shows little, and RPBE has no dispersion, so it binds large fragments too weakly. A star marks what is adsorbed. Each fragment is alone in its cell on a clean face, where a film that grows is crowded and rough. Energies are electronic, with no zero-point energy unless they say so. The slab is Ru64, with its lowest 32 atoms held, in a cell of 1.02 nm² by 25 Å, with a dipole correction. Its k-mesh is 2×2 shifted for structures and 3×3 shifted for energies, which are extrapolated from a Gaussian smearing of 0.2 eV. Each energy had a search for lower electronic states. rev-vdW-DF2's also tested for a magnet, and the other methods have spin only where it found one. Wavenumbers are with the slab held still, so by the reduced mass the stretch of a bond to one of its atoms is too low, by up to about half where that atom is much the lighter. Reactants and products are each at their lowest found, and apart, from runs that aren't among those timed here. Atoms count as bonded within 1.22 times the sum of their covalent radii plus 0.1 Å, and hollows of different stacking aren't told apart.", "search": "The learned potential PET-MAD began 18 scans and 40 guesses with the bonds half made, and refined the lowest, which it also tried at 24 other places. Another learned potential climbed from 32 copies of the lowest tops. DFT tried 3 of the lowest paths, and a lower one may exist. Moves between sites and conformers are taken to be faster than the step. One calculator jumped between all these structures, which is the likely cause of any warning on its trajectory's energy.", "known_errors": ["Against 15 barriers of small molecules on Ru, Rh, Ir and NiAl, derived from measurements (three are those of functionals that match molecular beams, one of them RPBE), the mean absolute error was 0.41 eV (46% of the mean size) in rev-vdW-DF2, 0.50 (55%) in r²SCAN+rVV10, 0.35 (39%) in optB88-vdW and 0.16 (18%) in RPBE. On average rev-vdW-DF2 put the 7 from the gas 0.56 eV (77%) too low, the 5 splittings on the surface 0.29 eV (31%) too low and the 3 recombinations 0.28 eV (22%) too high. In rev-vdW-DF2, 29 differences between them of over 0.2 eV (0.87 on average) were 58% off, and 86% had the right sign. So rev-vdW-DF2 missed our pass mark (0.2 eV and 25%, with differences under 50% off and 85% right in sign). RPBE met it. Trends between faces are barely tested. No measured case had a halogen, a precursor or a large ligand, or was on Mo or a silicide.", "A random 162 steps were searched again on PET-MAD alone, about three times as hard and from another seed. In rev-vdW-DF2 its top was over 0.1 eV lower (about 14% of a typical barrier) in 24, and that much higher in 11. Only 10 of the lower ones were converged saddles that lead to the products, and those were at most 0.5 eV lower.", "As a test of the program alone, VASP made r²SCAN+rVV10 single points on the same structures for 1099 steps of smaller fragments without spin. Its barriers differed from our DFT code's by a mean 0.004 eV (0.6% of their mean size), and by at most 0.03."], "outcome": "The top is a saddle that was converged on DFT's forces, with a negative curvature along its mode. DFT relaxations from its two sides gave the structures before and after it. Those could stop at 0.05 eV/Å, so either may be a shelf and no true minimum.", "top_above_the_reactants_eV": {"rev-vdW-DF2": 0.64, "r²SCAN+rVV10": 0.66, "optB88-vdW": 0.72, "RPBE": 0.68, "range": "0.08 eV, 12% of their mean size (0.08 eV without RPBE)"}, "reaction_energy_eV": {"rev-vdW-DF2": -0.35, "r²SCAN+rVV10": -0.42, "optB88-vdW": -0.27, "RPBE": -0.29, "range": "0.15 eV, 45% of their mean size (0.15 eV without RPBE)", "signs": "agree"}, "rates": {"about": "By transition-state theory, at kT/h over the highest in free energy of the top and the two sides, with no tunnelling, diffusion or count of equivalent paths. Where two fragments meet, a constant is per site, and is to be multiplied by both coverages. The adsorbate's atoms vibrate harmonically on a rigid slab, with imaginary modes and those under 50 cm⁻¹ raised to that, which understates the entropy of what is loosely bound.", "°C": [200, 300, 400], "forward": {"rev-vdW-DF2_zero_point_change_to_the_top_eV": -0.17, "rev-vdW-DF2_prefactor_over_the_top_at_300_°C_per_s": "1.3e+13", "log10_rate_constant_per_s": {"rev-vdW-DF2": [7.9, 8.9, 9.6], "r²SCAN+rVV10": [7.7, 8.7, 9.5], "optB88-vdW": [7.1, 8.2, 9.0], "RPBE": [7.5, 8.6, 9.3], "range": [0.8, 0.7, 0.6], "range_without_RPBE": [0.8, 0.7, 0.6]}}, "backward": {"rev-vdW-DF2_zero_point_change_to_the_top_eV": -0.02, "rev-vdW-DF2_prefactor_over_the_top_at_300_°C_per_s": "7.3e+12", "log10_rate_constant_per_s": {"rev-vdW-DF2": [2.4, 4.3, 5.6], "r²SCAN+rVV10": [1.5, 3.5, 4.9], "optB88-vdW": [2.4, 4.3, 5.6], "RPBE": [2.6, 4.4, 5.7], "range": [1.1, 0.9, 0.8], "range_without_RPBE": [0.9, 0.8, 0.7]}}}, "in_rev-vdW-DF2": {"apart": {"CH3C(C)CHC(CH3)CH2O*": "C to 3 Ru; C to 1 Ru (×3); O to 2 Ru", "CH3C(C)CHC(CH3)CHO*": "C to 3 Ru; C to 1 Ru (×4); O to 2 Ru", "H*": "H to 3 Ru"}, "along_the_path": {"before": {"eV_against_the_top_on_the_structures_mesh": -0.18, "parting_C14–H15_Å": 1.17, "bonded": "C to 3 Ru; C to 1 Ru (×3); H to 1 Ru; O to 2 Ru"}, "top": {"eV_against_the_top_on_the_structures_mesh": 0.0, "parting_C14–H15_Å": 1.54, "bonded": "C to 3 Ru; C to 1 Ru (×4); H to 1 Ru; O to 1 Ru"}, "after": {"eV_against_the_top_on_the_structures_mesh": -0.73, "parting_C14–H15_Å": 2.56, "bonded": "C to 3 Ru; C to 1 Ru (×4); H to 3 Ru; O to 2 Ru"}}, "at_the_top": {"bonds_to_the_slab_Å": {"C1–Ru(s)": [1.98, 2.02, 2.07], "C2–Ru(s)": [2.25], "C7–Ru(s)": [2.32], "C9–Ru(s)": [2.27], "C14–Ru(s)": [2.31], "H15–Ru(s)": [1.68], "O17–Ru(s)": [2.11]}, "own_bonds_Å": {"C1–C2": 1.42, "C2–C3": 1.51, "C2–C7": 1.48, "C7–C9": 1.44, "C9–C10": 1.52, "C9–C14": 1.5, "C14–O17": 1.37}, "bader_charge_e": -1.09, "bader_charges_e": {"C1": -0.49, "C2": -0.05, "C3": 0.04, "C7": -0.1, "C9": -0.08, "C10": 0.02, "C14": 0.5, "O17": -0.99}, "work_function_eV": {"clean": 5.3, "with_it": 4.36}, "d_band_centre_of_the_bonded_atoms_when_clean_eV": -1.46, "largest_move_of_a_slab_atom_Å": 0.14, "wavenumbers_cm-1": "826i 88 125 129 173 194 215 235 247 289 301 343 395 412 451 468 526 542 557 581 627 800 855 885 945 995 1000 1003 1040 1089 1135 1156 1279 1293 1326 1346 1352 1398 1410 1416 1430 1432 1843 2869 2874 2912 2924 2975 2998 3011 3015", "structure_Å": "C1 0.00 0.00 1.23; C2 0.38 1.02 2.15; C3 -0.57 1.53 3.21; H4 -0.46 2.62 3.35; H5 -1.61 1.31 2.94; H6 -0.35 1.04 4.18; C7 1.78 1.46 2.25; H8 1.85 2.44 2.74; C9 3.05 0.78 2.22; C10 4.18 1.46 2.97; H11 4.16 1.16 4.03; H12 5.17 1.18 2.57; H13 4.10 2.56 2.91; C14 3.25 -0.71 2.16; H15 4.61 -1.08 1.56; H16 3.76 -1.07 3.08; O17 2.20 -1.53 1.85; Ru(s) -1.43 -0.76 0.09; Ru(s) 1.40 -0.82 0.03; Ru(s) 0.00 1.68 0.02; Ru(s) 2.73 1.62 0.13; Ru(s) 4.08 -0.73 0.01"}}, "run_times": ["a search for a fragment's poses with the learned potential PET-MAD (81 atoms): 466 s on 16 vCPUs (AMD EPYC).", "a search for a step's saddles with the learned potential PET-MAD (81 atoms): 943 s on 16 vCPUs (AMD EPYC).", "rev-vdW-DF2 search for a saddle and its ends in our DFT code, with the learned potential PET-MAD choosing the steps, 2 runs (81 atoms): 422 to 590 s each on 16 vCPUs (AMD EPYC).", "rev-vdW-DF2 relaxation of a slab in our DFT code (64 atoms): 29 s on 16 vCPUs (AMD EPYC).", "rev-vdW-DF2 single point on a slab in our DFT code, with a search for lower electronic states, 3 runs (64 to 81 atoms): 18 to 373 s each on 16 vCPUs (AMD EPYC).", "r²SCAN+rVV10 single point on a slab in our DFT code, with a search for lower electronic states, 2 runs (64 to 81 atoms): 115 to 196 s each on 16 vCPUs (AMD EPYC).", "optB88-vdW single point on a slab in our DFT code, with a search for lower electronic states, 2 runs (64 to 81 atoms): 35 to 67 s each on 16 vCPUs (AMD EPYC).", "RPBE single point on a slab in our DFT code, with a search for lower electronic states, 2 runs (64 to 81 atoms): 31 to 60 s each on 16 vCPUs (AMD EPYC).", "searches for saddles and their ends with a learned potential, and not DFT (81 atoms): 6 s on one shared H100.", "rev-vdW-DF2 force constants of an adsorbate by finite differences in our DFT code, 3 runs (81 atoms): 517 to 710 s each on 16 vCPUs (AMD EPYC)."]}